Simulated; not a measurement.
{"formula": "IrAu3Zn6", "space_group": "P2_1/m", "property": "Mössbauer parameters", "of": {"nucleus": "197Au"}, "method": {"name": "r²SCAN", "program": "dft", "known_error": "Those of linear gold(I) were 11 to 38% too small, and those of square-planar gold(III) up to 1.9 mm/s off, most of all where the measured one is near zero."}, "notes": ["Spin–orbit coupling is left out, which can move the gradients at and beside Ir and Au. In our tests it moved some heavy elements' by next to nothing, and Bi's in Bi₂Se₃ by over half.", "The line was fitted to shifts from −1.47 to +2.45 mm/s, so one outside that range may be further off."], "caution": "Some of these results are doubtful; see the notes after them.", "structure": {"cell": {"a": 8.129, "b": 4.103, "c": 9.086, "beta": 97.51}, "sites": [["Ir", "2e", 0.0469, 0.25, 0.3804], ["Au", "2e", 0.2473, 0.25, 0.0136], ["Au", "2e", 0.4648, 0.25, 0.6025], ["Au", "2e", 0.6551, 0.25, 0.2085], ["Zn", "2e", 0.1467, 0.25, 0.6737], ["Zn", "2e", 0.3406, 0.25, 0.3063], ["Zn", "2e", 0.5462, 0.25, 0.9032], ["Zn", "2e", 0.7744, 0.25, 0.5055], ["Zn", "2e", 0.8694, 0.25, 0.7924], ["Zn", "2e", 0.9449, 0.25, 0.0979]], "relaxed_in": "r²SCAN", "starting_structure": "a calculated one from the Alexandria database"}, "values": {"sites": {"Au1": {"isomer_shift_mm_per_s": null, "quadrupole_splitting_mm_per_s": 0.78, "Vzz_1e21_V_per_m2": 7.39, "asymmetry": 0.01, "Vzz_axis": "towards a neighbouring Zn"}, "Au2": {"isomer_shift_mm_per_s": null, "quadrupole_splitting_mm_per_s": 1.46, "Vzz_1e21_V_per_m2": 13.7, "asymmetry": 0.17, "Vzz_axis": "at 51° to its shortest bond (to Zn)"}, "Au3": {"isomer_shift_mm_per_s": null, "quadrupole_splitting_mm_per_s": 0.37, "Vzz_1e21_V_per_m2": 3.5, "asymmetry": 0.08, "Vzz_axis": "at 58° to its shortest bond (to Zn)"}}}, "ground_state": {"method": "r²SCAN", "program": "dft", "energy_above_hull_meV_per_atom": 47, "magnetic_order": "none"}, "notes_on_the_results": {"notes": ["The parameters are for atoms at rest. Velocities are for the γ ray of 77.3 keV. The splitting has the sign of eQVzz, for the ground level's tabulated quadrupole moment Q of +547 mb (Stone, IAEA, INDC(NDS)-0833, 2021). A site's number counts its element's sites in the structure's order.", "At Au1 the isomer shift comes out as +3.14 mm/s.", "At Au2 the isomer shift comes out as +2.03 mm/s.", "At Au3 the isomer shift comes out as +1.41 mm/s.", "At Au3, a coarser mesh of k-points changes the quadrupole splitting by 0.03 mm/s.", "By Löwdin's projections in the DFT code, Au1's d orbitals hold 9.78 electrons, and dxy + dx²−y² − (dxz + dyz)/2 − dz² is −0.02, with z along the axis of Vzz; Au2's d orbitals hold 9.78 electrons, and dxy + dx²−y² − (dxz + dyz)/2 − dz² is −0.01, with z along the axis of Vzz; Au3's d orbitals hold 9.79 electrons, and dxy + dx²−y² − (dxz + dyz)/2 − dz² is 0.00, with z along the axis of Vzz. These counts move charge from anions to cations, so they compare only between sites with like neighbours, and to about 0.03 electron. A positive imbalance makes Vzz more positive, but uneven p orbitals, which aren't counted, often outweigh it.", "The isomer shift is against a source in Pt, from the density at the nucleus by a straight line that is fitted to the measured shifts of 12 sites. It misses those by nearly a fifth of their range, so the shift isn't given as a value."]}, "run_times": {"this_property": ["r²SCAN single point with electric field gradients (20 atoms, 616 k-points): 93 s on 16 vCPUs (Intel Xeon).", "r²SCAN single point with electric field gradients on a coarser k-mesh as a check (20 atoms, 294 k-points): 2.2 min on 4 vCPUs (Intel Xeon).", "r²SCAN single point (20 atoms, 294 k-points): 20 s on 16 vCPUs (AMD EPYC).", "Together these used 39 vCPU-minutes."]}}